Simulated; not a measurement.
{"formula": "RbTl4Cl5", "space_group": "Immm", "property": "orbital make-up of the electronic states", "method": {"name": "r²SCAN+rVV10, with Löwdin's projections of the states", "program": "our DFT code", "known_error": "In our tests on 61 crystals, our DFT code and VASP agreed within 0.05 eV on a centre and 1 point on a share nine times in ten, but another choice of orbitals often changes a share by 10 to 60% of itself, and typically moves a centre by 0.1 eV, or by 0.3 for an early metal's d and 0.7 for a metal's p."}, "notes": ["Our DFT code projects the states on free atoms' orbitals, made orthogonal by Löwdin's method, and our own script averages over energy, so counts and shares are approximate.", "A shell's centre is the mean energy of the middle 80% of its filled states, over all its element's atoms, and its marks are the means around their 10% and 90% points. Its count includes its share of the bonds, so a formally empty shell has one too.", "Energies are from the valence-band top, and states are counted down to −17 eV. A shell may have gaps between its marks, so its centre is a mean and needn't be a level. Weight in a distant band can pull a mark far out, and the centre too.", "The shares of the highest filled and the lowest empty state are means over any states that are degenerate with them. Those within 0.3 eV can differ, since a flatter band nearby can outweigh that state.", "The rest of the states lies in shells that aren't named, such as most elements' outer s, or in no orbital, as between the atoms. Most metals' empty p shells aren't projected on, so their neighbours' counts and shares take in part of that weight.", "These states are calculated without spin–orbit coupling, which would split Rb 4p and Tl 6p.", "The remaining notes are on the crystal's structure and ground state.", "Without spin–orbit coupling, the gap in r²SCAN+rVV10 of a halide of Tl or Pb is typically about 10% too narrow.", "With spin–orbit coupling a gap in r²SCAN+rVV10 is usually too narrow, so it needn't be nearer the real one than the gap without."], "values": {"filled_shells": {"Rb 4p": {"electrons_per_atom": 6.0, "centre_eV": -9.64, "lower_mark_eV": -9.7, "upper_mark_eV": -9.6}, "Tl 6s": {"electrons_per_atom": 1.9, "centre_eV": -3.51, "lower_mark_eV": -4.9, "upper_mark_eV": -0.6}, "Tl 6p": {"electrons_per_atom": 0.7, "centre_eV": null, "lower_mark_eV": null, "upper_mark_eV": -1.7}, "Cl 3p": {"electrons_per_atom": 5.5, "centre_eV": -2.09, "lower_mark_eV": -3.6, "upper_mark_eV": -0.9}}, "shares_within_0.3_eV_of_the_valence_band_top_percent": {"Cl 3p": 60, "Tl 6s": 37, "Tl 6p": 2, "the rest": 1}, "shares_within_0.3_eV_of_the_conduction_band_bottom_percent": {"Tl 6p": 81, "Cl 3p": 3, "Tl 6s": 1, "the rest": 14}, "shares_of_the_highest_filled_state_percent": {"Cl 3p": 61, "Tl 6s": 38, "the rest": 1}, "shares_of_the_lowest_empty_state_percent": {"Tl 6p": 81, "Cl 3p": 2, "Tl 6s": 1, "the rest": 16}}, "structure": {"cell": {"a": 4.528, "b": 6.393, "c": 22.6}, "sites": [["Rb", "2a", 0, 0, 0], ["Tl", "4i", 0, 0, 0.2016], ["Tl", "4i", 0, 0, 0.3995], ["Cl", "2d", 0.5, 0, 0.5], ["Cl", "4j", 0.5, 0, 0.1026], ["Cl", "4j", 0.5, 0, 0.3013]], "relaxed_in": "r²SCAN+rVV10", "starting_structure": "a calculated one from the Alexandria database"}, "ground_state": {"method": "r²SCAN+rVV10", "program": "our DFT code", "energy_above_hull_meV_per_atom": 32, "magnetic_order": "none"}, "notes_on_the_results": {"notes": ["Part of Tl 6p lies far down, among the s bands, which pull its lower mark down to −14.4 eV, and can pull its centre too, which comes out at −4.60 eV, so neither is given as a value.", "The highest energy at which Rb 4p holds most of the states is −9.51 eV, and the next band begins 4.40 eV above that."]}, "run_times": {"this_property": ["Our DFT code, r²SCAN+rVV10 single point with density of states (10 atoms, 6×6×6 k-mesh, 13×13×13 k-mesh for the density of states): 40 s on 16 vCPUs (Intel Xeon)."]}}